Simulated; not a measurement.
{"formula": "NdSF", "space_group": "P4/nmm", "property": "point defect", "of": {"defect": "Zr on Nd's site"}, "method": {"name": "HSE06 supercell at one k-point, with the atoms held where r²SCAN left them after a search in PBEsol, and corrected for its size", "program": "VASP 6.6.1, with our DFT code for the band gap and the permittivities, and pydefect 0.10.1 for the correction"}, "notes": ["Charges from +1 to −1 were calculated, in a supercell of 48 atoms whose images lie 10.5 Å apart. There, at one mean-value k-point, away from Γ, VASP relaxed ten defect structures with PBEsol, and then, with r²SCAN, the best at each charge that the defect held. A relaxation stops, often at its first step in the second functional, once it is predicted to gain under 4 meV more in the first or 8 meV in the second, and that gain is counted. One that runs out of steps may have up to 50 meV left. The size correction (after Kumagai and Oba) uses a static permittivity of 13.6 to 15.6 by axis.", "Only the nearest neighbours are listed, so longer bonds may be left out.", "A shallow level's depth isn't the hybrid's own, since the model takes its mass and permittivity from the study in r²SCAN.", "The remaining notes are on the crystal's structure and ground state.", "Nd is calculated as trivalent, with its 4f electrons held in the core, so their moment and levels are left out. Its PAW file is pslibrary's, regenerated with an added f projector that was set by agreement with VASP.", "The gap in r²SCAN is typically 20 to 30% too narrow, by our tests."], "caution": "Some of these results are doubtful; see the notes after them.", "values": {"host_band_gap_eV": 2.16, "stable_charges": [1, 0], "further_charges_may_be_stable": true, "transition_levels": [{"charges": "+1/0", "above_valence_band_eV": 2.13, "below_conduction_band_eV": 0.02, "kind": "shallow donor"}]}, "structure": {"origin_choice": 2, "cell": {"a": 3.946, "c": 6.935}, "sites": [["Nd", "2c", 0.25, 0.25, 0.2281], ["S", "2c", 0.25, 0.25, 0.6487], ["F", "2a", 0.75, 0.25, 0]], "relaxed_in": "r²SCAN", "starting_structure": "a measured one from the Crystallography Open Database"}, "ground_state": {"method": "r²SCAN", "program": "our DFT code", "energy_above_hull_meV_per_atom": 0, "magnetic_order_without_4f_moments": "none"}, "notes_on_the_results": {"notes": ["VASP then ran HSE06 on three of the defect's structures and on the perfect cell, with the atoms held. Those are the states that were stable in r²SCAN or might become so, with any other spin that lay lowest in PBEsol but that neither of the two could hold, and the hybrid hasn't tested any other charge. The valence-band top is the perfect cell's highest level, moved by r²SCAN's step from its k-point to the true top, and the gap of 2.2 eV is HSE06's by our DFT code. The 4f electrons of Nd are held in the core, so any band edge, level or trapping that they would bring is left out.", "As the Fermi level rises through the gap, the defect's charge goes from +1 to 0. (+1/0) is shallow: no deeper state of its electron was found, and a hydrogen-like model with a calculated band mass of 0.4 free-electron masses binds it by roughly 0.024 eV. No negative state was found to be stable in the gap (but no starting structure put a second electron into the first one's distortion).", "Counting from the valence-band top, the study from r²SCAN's energies, in the same gap, has (+1/0) at 2.07 eV. That study's energy at a charge of 0 isn't plain r²SCAN's, whose self-interaction tends to spread a carrier. The trapped electron's energy is taken from its orbital, as calculated in the same structure without that carrier.", "At a charge of +1, it has 4 F at 2.45 to 2.48 Å and 5 S at 2.71 Å, where Nd had 4 F at 2.53 Å and 5 S at 2.92 Å.", "Where Zr has a partly filled d or f shell, its levels are less sure, since its structures and spins come from semilocal functionals, and a hybrid too can misplace such a shell. At a charge of −1 the extra electrons spread widely from each of the search's usual starting structures that settled in PBEsol, whose conduction band lies too low. So four distorted starting structures were relaxed again at a k-point where that band lies 0.81 eV higher. None gave a settled structure with those electrons localised in the gap. A DX centre isn't ruled out."], "on_the_method": {"known_error": "Twenty donors' levels were 0.13 eV from measured ones on average, but the eight deeper than 0.1 eV were 0.3 off and the worst 1.2."}}, "run_times": {"this_property": ["Our DFT code, r²SCAN single point (6 atoms, 96 k-points): 5 s on 4 vCPUs (Intel Xeon).", "Our DFT code, HSE06 single point with band energies (6 atoms, 108 k-points, bands at 2 k-points): 45 s on 16 vCPUs (Intel Xeon).", "Our DFT code, r²SCAN single point with band energies (6 atoms, 216 k-points, bands at 4 k-points): 6 s on 4 vCPUs (Intel Xeon).", "Our DFT code, r²SCAN DFPT Γ-point phonons, permittivity and Born charges with their ground state (6 atoms, 128 k-points, 128-point k-mesh for the field's response in a reduced basis, 1,008-point k-mesh for the sum of the electric susceptibility): 4.0 min on 4 vCPUs (Intel Xeon).", "pydefect, finite-size charge corrections, 17 runs: 2 to 4 s each on 4 vCPUs (AMD EPYC), summing to 39 s.", "Its runs, timed or not, include those on the perfect crystal, and the semilocal search for the defect's structures."]}}